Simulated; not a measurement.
{"series": "V (in place of Cu) paired with another guest in Cu", "what_changes": "the other guest", "about": "These values are gathered from the members' own records, and the series may have further members that aren't given here. A pair of members is compared in the methods that have both. The methods disagree on it if two put it in opposite orders, each by more than any stated margin, and it's otherwise too close to tell if one is within that margin. Signs are counted likewise. A percentage is null where the mean size is within the margin. Agreement between methods doesn't show that they're right.", "quantities": [{"quantity": "the greatest binding energy among the forms calculated, positive where the two attract, in eV", "methods_and_checks": ["Plane-wave PAW DFT in VASP 6.6.1, at 0 K and with no zero-point energy, in one periodic supercell of the ideal crystal. The learned potential PET-MAD proposed starts, and r²SCAN relaxed them. PBEsol and RPBE are single points on those structures, scaled to each one's own volume, and might themselves prefer others. All three share r²SCAN's corrections for a denser k-mesh and for elastic images. Against five measured pairs of substitutional metals in Cu and Ag, r²SCAN's mean error is 0.03 eV (29%), and it missed our mark on their differences, so close members may be out of order. It binds six measured pairs with interstitial guests in Nb and Ta 8 to 80% too weakly, which met our mark for two interstitials, and missed it for an interstitial with a substitutional guest. Compounds haven't been checked. In three tests in Al and Cu, a larger cell moved r²SCAN's values by 0.001 to 0.08 eV (2 to 60%)."], "members": [{"member": "C (between the sites)", "note": "r²SCAN's are 1.83 Å apart.", "r²SCAN": 0.994, "PBEsol": 1.157, "RPBE": 1.068}, {"member": "N (between the sites)", "note": "r²SCAN's are 1.76 Å apart. Its own record lists doubts.", "r²SCAN": 1.42, "PBEsol": 1.58, "RPBE": 1.471}, {"member": "O (between the sites)", "note": "r²SCAN's are 1.80 Å apart.", "r²SCAN": 1.037, "PBEsol": 1.163, "RPBE": 1.065}], "agreement": {"margin": 0.02, "all methods": {"on_each_member's_sign": {"agree": 3, "disagree": 0}, "on_each_pair's_order": {"agree": 2, "disagree": 0, "too_close_to_tell": 1}}, "PBEsol against r²SCAN": {"on_each_member's_sign": {"agree": 3, "disagree": 0}, "on_each_pair's_order": {"agree": 2, "disagree": 0, "too_close_to_tell": 1}, "mean_difference": 0.15, "mean_absolute_difference_as_percent_of_the_mean_size": 13.0, "mean_absolute_difference_in_changes_between_members_as_percent_of_their_mean_size": 8.7}, "RPBE against r²SCAN": {"on_each_member's_sign": {"agree": 3, "disagree": 0}, "on_each_pair's_order": {"agree": 2, "disagree": 0, "too_close_to_tell": 1}, "mean_difference": 0.051, "mean_absolute_difference_as_percent_of_the_mean_size": 4.4, "mean_absolute_difference_in_changes_between_members_as_percent_of_their_mean_size": 10.8}}}, {"quantity": "the binding energy of the closest form calculated (r²SCAN's lowest of any within 0.15 Å of the least distance), positive where the two attract, in eV", "methods_and_checks": ["Plane-wave PAW DFT in VASP 6.6.1, at 0 K and with no zero-point energy, in one periodic supercell of the ideal crystal. The learned potential PET-MAD proposed starts, and r²SCAN relaxed them. PBEsol and RPBE are single points on those structures, scaled to each one's own volume, and might themselves prefer others. All three share r²SCAN's corrections for a denser k-mesh and for elastic images. Against five measured pairs of substitutional metals in Cu and Ag, r²SCAN's mean error is 0.03 eV (29%), and it missed our mark on their differences, so close members may be out of order. It binds six measured pairs with interstitial guests in Nb and Ta 8 to 80% too weakly, which met our mark for two interstitials, and missed it for an interstitial with a substitutional guest. Compounds haven't been checked. In three tests in Al and Cu, a larger cell moved r²SCAN's values by 0.001 to 0.08 eV (2 to 60%)."], "members": [{"member": "C (between the sites)", "note": "r²SCAN's are 1.83 Å apart.", "r²SCAN": 0.994, "PBEsol": 1.157, "RPBE": 1.068}, {"member": "N (between the sites)", "note": "r²SCAN's are 1.76 Å apart. Its own record lists doubts.", "r²SCAN": 1.42, "PBEsol": 1.58, "RPBE": 1.471}, {"member": "O (between the sites)", "note": "r²SCAN's are 1.80 Å apart.", "r²SCAN": 1.037, "PBEsol": 1.163, "RPBE": 1.065}], "agreement": {"margin": 0.02, "all methods": {"on_each_member's_sign": {"agree": 3, "disagree": 0}, "on_each_pair's_order": {"agree": 2, "disagree": 0, "too_close_to_tell": 1}}, "PBEsol against r²SCAN": {"on_each_member's_sign": {"agree": 3, "disagree": 0}, "on_each_pair's_order": {"agree": 2, "disagree": 0, "too_close_to_tell": 1}, "mean_difference": 0.15, "mean_absolute_difference_as_percent_of_the_mean_size": 13.0, "mean_absolute_difference_in_changes_between_members_as_percent_of_their_mean_size": 8.7}, "RPBE against r²SCAN": {"on_each_member's_sign": {"agree": 3, "disagree": 0}, "on_each_pair's_order": {"agree": 2, "disagree": 0, "too_close_to_tell": 1}, "mean_difference": 0.051, "mean_absolute_difference_as_percent_of_the_mean_size": 4.4, "mean_absolute_difference_in_changes_between_members_as_percent_of_their_mean_size": 10.8}}}]}